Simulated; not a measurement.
{"material": "amorphous SiO₂/largely crystalline HfO₂ with an oxide layer of 75% Sn and 25% La", "family": "dipole layers between amorphous silica and largely crystalline hafnia", "design": {"dopant": "Sn", "codopant": "La", "share": 25}, "added_cations_1e14_per_cm2": {"La": 1.81, "Sn": 5.44}, "method": "Learned potentials made this structure. NEP89 quenched the two films, and PET-MAD relaxed them, and then, with every mass set to 25 u, melted the middle of the stack at 5000 K, held it at 3200 K for 4.5 ps, cooled it to 1400 K in 9 ps and then to 100 K, and relaxed it. r²SCAN at 500 eV (PAW, Γ point, dipole correction) then relaxed it for up to 12 steps, towards 0.12 eV/Å. Atoms tagged 0 stayed where the potentials put them, and those tagged 2 moved as one body. The undoped stacks' and crystalline oxides' values were calculated beforehand in the DFT code, with the same PAW files. A threshold shift is the vacuum step of a blank, which is the same stack with a layer of HfO₂, less this stack's.", "check_against_measurements": "This method missed its check: for six elements, differences between mean shifts were 0.32 V off, where 0.25 was allowed and predicting no change gives 0.44. That supports a large change's direction, and not its size. The other quantities are unchecked. No measured shift was compared for Sn.", "limits": "There is no silicon channel, gate metal or fixed charge, and the layer was put at the interface by hand. The potentials have no explicit long-range electrostatics. PET-MAD's energies favour large dipoles more than r²SCAN's do, so it probably exaggerates differences between layers. The slab's free faces can set its gap. The melt's height is fixed by an assumed volume for each oxide, which the added thickness mostly repeats.", "note": "This is one small glass. Its step scatters from glass to glass by 0.6 to 1.2 V, depending on the layer, so only the mean of many is a prediction. A state's shares are as the DFT code divides it among the atoms, and another division would give other shares.", "zero_of_the_shifts": "The blank only adds HfO₂ to HfO₂, which should shift nothing, yet its vacuum step lies 0.26 ± 0.05 V from that of the stack with no layer, for an unknown cause. So the zero of these shifts is unsure by about that much, and those from the blank were mostly more negative than the measured ones. This layer's mean shift is negative from the blank and positive from the stack with no layer, so the calculation doesn't show which way it moves a threshold.", "threshold_shift_of_all_cells_V": {"mean": -0.218, "standard_error": 0.074, "cells": 124, "mean_from_the_stack_with_no_layer": 0.048}, "r2SCAN": {"vacuum_step_hafnia_less_silica_eV": -2.44, "slab_gap_eV": 2.998, "highest_filled_state_shares": {"Si": 0.03, "O": 0.95, "Hf": 0.0, "La": 0.01, "Sn": 0.0}, "lowest_empty_state_shares": {"Si": 0.03, "O": 0.58, "Hf": 0.05, "La": 0.01, "Sn": 0.33}, "threshold_shift_V": 1.819, "largest_force_left_eV_per_angstrom": 0.061, "dopants": {"La": {"effective_coordination_number": 3.82, "oxygen_bond_angstrom": 2.351, "share_of_its_oxygens_on_Si": 0.62, "share_of_its_oxygens_on_Hf": 0.12}, "Sn": {"effective_coordination_number": 4.94, "oxygen_bond_angstrom": 2.022, "share_of_its_oxygens_on_Si": 0.36, "share_of_its_oxygens_on_Hf": 0.64}}, "Si_O_Si_bridges": 38, "oxygens_on_one_Si": 20, "O_O_bonds": 0}, "structure_from_the_learned_potentials": {"cell_angstrom": [10.5, 10.5, 30.0], "elements": "Si O O Si Si O O O O Si O O O Si O Si O Si O O O O Si O Si Si Si Si O O Si O O O Si Si Si Si O O O O Si O O O Si O O O O O O O O Si O O O O O O O O O Si O Si O Si O Si O O O Hf O O Hf O Hf Hf Hf O O Hf Hf O Hf O O O Hf O Hf O O O O O Hf Hf O O Hf O Hf O O O O O O Hf Hf O O Hf O O O O O Hf O Hf O O O Hf O Hf O O O Hf Hf O O Hf O O O O O O La O O O O O O O Sn O Sn La Sn O Sn Sn O O O O Sn", "tags": "01111010111010101101110001110011001101001000010100111111110111100010000121221121212121122221121111212221221111211112212212112222221221121211212111111111111111111111111", "positions_angstrom": [[6.169, 8.598, 8.781], [2.839, 0.277, 11.724], [10.044, 3.196, 9.961], [9.302, 0.524, 11.77], [9.222, 6.529, 14.237], [3.147, 6.063, 7.022], [4.213, 7.01, 12.576], [7.966, 6.501, 6.278], [5.564, 7.974, 10.227], [8.077, 8.364, 12.417], [2.364, 10.359, 17.281], [3.481, 0.656, 8.442], [9.441, 9.0, 17.715], [1.668, 5.991, 7.712], [6.543, 8.011, 12.794], [1.436, 3.488, 6.413], [5.871, 0.296, 14.247], [1.622, 9.71, 12.098], [7.749, 8.847, 8.972], [5.8, 4.783, 16.655], [5.019, 1.1, 10.474], [1.862, 8.241, 11.423], [9.06, 3.06, 6.758], [9.16, 4.525, 7.403], [2.323, 1.757, 8.629], [0.967, 4.541, 14.45], [7.118, 4.793, 12.63], [0.99, 7.26, 10.433], [2.502, 4.258, 5.4], [5.231, 5.897, 5.622], [8.923, 7.951, 9.611], [8.517, 5.537, 13.132], [0.892, 1.212, 9.151], [1.892, 6.64, 9.192], [5.536, 7.211, 11.714], [0.453, 2.637, 16.94], [6.396, 6.218, 6.766], [0.845, 7.003, 17.343], [6.425, 4.864, 7.703], [9.197, 1.808, 7.792], [0.212, 5.997, 14.467], [5.918, 7.503, 7.621], [6.14, 3.351, 7.126], [2.119, 2.193, 7.077], [5.834, 2.175, 8.196], [2.869, 2.526, 9.999], [3.899, 4.96, 6.049], [3.85, 8.679, 15.123], [10.445, 3.09, 5.818], [4.702, 3.563, 6.377], [10.488, 1.215, 16.422], [2.545, 4.774, 14.566], [0.332, 3.729, 15.755], [4.876, 2.704, 15.607], [6.222, 5.705, 11.648], [3.612, 1.599, 11.132], [0.245, 6.004, 11.149], [8.898, 0.851, 10.223], [7.493, 2.953, 6.243], [6.2, 4.42, 14.0], [8.357, 7.527, 11.064], [10.452, 8.41, 9.835], [0.26, 10.368, 11.595], [9.209, 6.753, 8.61], [0.376, 6.528, 6.791], [5.028, 0.92, 8.86], [8.174, 9.95, 12.249], [9.854, 1.72, 9.274], [5.696, 10.062, 8.36], [9.309, 6.097, 7.161], [1.32, 4.409, 7.772], [6.249, 3.693, 15.547], [7.419, 10.176, 22.783], [5.921, 7.588, 16.51], [2.166, 2.44, 24.548], [5.67, 3.811, 23.073], [3.965, 5.551, 19.092], [5.678, 8.754, 20.995], [3.921, 6.395, 24.176], [2.069, 8.788, 20.996], [2.169, 3.81, 23.075], [5.622, 10.012, 19.291], [9.169, 9.062, 23.076], [5.681, 0.987, 20.729], [5.672, 5.25, 24.599], [7.404, 2.197, 20.434], [0.64, 6.997, 20.63], [7.418, 7.65, 22.591], [0.421, 6.397, 24.176], [0.416, 7.649, 22.591], [9.169, 7.691, 24.549], [5.188, 0.114, 17.27], [7.981, 7.697, 17.057], [5.671, 10.5, 24.598], [9.045, 10.061, 19.271], [4.484, 3.012, 18.542], [9.113, 6.258, 20.528], [9.168, 3.6, 20.859], [2.166, 7.69, 24.551], [7.487, 6.096, 18.438], [2.168, 9.061, 23.077], [7.421, 6.396, 24.175], [3.914, 7.649, 22.592], [9.188, 7.998, 13.54], [0.42, 1.147, 24.173], [0.419, 10.174, 22.785], [0.176, 2.267, 20.388], [3.991, 8.604, 19.063], [5.68, 3.575, 20.885], [2.368, 6.185, 20.993], [0.416, 2.398, 22.589], [9.864, 6.344, 17.583], [1.153, 7.838, 18.786], [9.124, 4.902, 18.979], [5.86, 4.823, 18.719], [9.169, 10.5, 24.599], [3.913, 2.398, 22.59], [4.056, 7.188, 20.508], [0.421, 4.926, 22.786], [2.17, 10.499, 24.6], [2.201, 3.123, 20.495], [5.667, 2.441, 24.544], [10.184, 3.048, 18.386], [2.161, 9.659, 19.168], [2.172, 5.248, 24.6], [3.92, 1.147, 24.174], [9.167, 2.441, 24.545], [3.92, 4.925, 22.785], [5.667, 7.691, 24.547], [9.17, 3.812, 23.073], [7.459, 3.578, 18.937], [7.42, 1.148, 24.172], [3.919, 10.174, 22.786], [3.573, 0.71, 19.309], [2.995, 1.002, 15.257], [5.669, 9.062, 23.074], [4.152, 2.3, 20.476], [7.415, 2.401, 22.588], [0.591, 5.134, 19.621], [3.709, 1.52, 17.224], [9.171, 5.25, 24.599], [9.12, 8.804, 20.869], [7.42, 4.927, 22.783], [0.583, 0.437, 19.492], [1.417, 9.626, 13.691], [5.873, 6.214, 20.423], [4.168, 6.29, 14.739], [9.29, 1.626, 12.907], [1.091, 8.018, 16.126], [7.548, 2.814, 15.69], [9.094, 1.112, 20.794], [7.878, 3.687, 11.746], [3.979, 2.522, 12.422], [2.033, 2.823, 17.542], [7.457, 7.436, 20.528], [7.651, 9.45, 15.86], [4.413, 1.56, 14.026], [8.628, 0.928, 14.985], [5.67, 9.363, 15.69], [8.284, 6.521, 15.5], [2.12, 9.581, 15.476], [2.3, 4.55, 18.766], [0.534, 3.787, 13.083], [7.207, 8.694, 18.946], [7.397, 0.712, 18.958], [1.962, 5.822, 17.244], [9.839, 4.238, 11.599]]}, "structure_after_r2SCAN": {"cell_angstrom": [10.5, 10.5, 30.0], "elements": "Si O O Si Si O O O O Si O O O Si O Si O Si O O O O Si O Si Si Si Si O O Si O O O Si Si Si Si O O O O Si O O O Si O O O O O O O O Si O O O O O O O O O Si O Si O Si O Si O O O Hf O O Hf O Hf Hf Hf O O Hf Hf O Hf O O O Hf O Hf O O O O O Hf Hf O O Hf O Hf O O O O O O Hf Hf O O Hf O O O O O Hf O Hf O O O Hf O Hf O O O Hf Hf O O Hf O O O O O O La O O O O O O O Sn O Sn La Sn O Sn Sn O O O O Sn", "tags": "01111010111010101101110001110011001101001000010100111111110111100010000121221121212121122221121111212221221111211112212212112222221221121211212111111111111111111111111", "positions_angstrom": [[6.169, 8.598, 8.781], [2.856, 0.357, 11.593], [10.046, 3.2, 9.93], [9.418, 0.661, 11.721], [9.491, 6.703, 14.162], [3.147, 6.063, 7.022], [4.347, 7.244, 12.664], [7.966, 6.501, 6.278], [5.579, 8.103, 10.264], [8.216, 8.616, 12.457], [2.816, 10.73, 17.095], [3.481, 0.656, 8.442], [10.008, 9.404, 17.505], [1.668, 5.991, 7.712], [6.665, 8.297, 12.837], [1.436, 3.488, 6.413], [6.308, 0.878, 14.161], [1.7, 9.776, 12.031], [7.749, 8.847, 8.972], [6.198, 5.263, 16.581], [5.052, 1.15, 10.465], [1.878, 8.27, 11.423], [9.06, 3.06, 6.758], [9.16, 4.525, 7.403], [2.323, 1.757, 8.629], [1.268, 4.789, 14.316], [7.291, 5.046, 12.594], [1.004, 7.278, 10.422], [2.502, 4.258, 5.4], [5.231, 5.897, 5.622], [8.971, 8.001, 9.579], [8.699, 5.666, 13.179], [0.892, 1.212, 9.151], [1.892, 6.64, 9.192], [5.65, 7.447, 11.776], [0.844, 2.988, 16.844], [6.396, 6.218, 6.766], [1.478, 7.318, 17.184], [6.425, 4.864, 7.703], [9.197, 1.808, 7.792], [0.522, 6.247, 14.29], [5.918, 7.503, 7.621], [6.14, 3.351, 7.126], [2.119, 2.193, 7.077], [5.834, 2.175, 8.196], [2.886, 2.588, 9.944], [3.899, 4.96, 6.049], [4.338, 9.169, 14.909], [10.445, 3.09, 5.818], [4.702, 3.563, 6.377], [10.848, 1.563, 16.353], [2.851, 4.961, 14.431], [0.638, 4.079, 15.682], [5.212, 3.127, 15.614], [6.398, 5.99, 11.666], [3.642, 1.683, 11.082], [0.228, 6.032, 11.126], [8.9, 0.826, 10.198], [7.493, 2.953, 6.243], [6.348, 4.658, 13.932], [8.454, 7.792, 11.101], [10.514, 8.434, 9.755], [0.288, 10.36, 11.579], [9.209, 6.753, 8.61], [0.376, 6.528, 6.791], [5.028, 0.92, 8.86], [8.324, 10.226, 12.464], [9.854, 1.72, 9.274], [5.696, 10.062, 8.36], [9.309, 6.097, 7.161], [1.32, 4.409, 7.772], [6.582, 4.12, 15.511], [7.997, 10.652, 22.582], [6.408, 8.151, 16.501], [2.744, 2.917, 24.348], [6.248, 4.288, 22.873], [4.503, 6.097, 18.951], [6.248, 9.247, 20.8], [4.499, 6.872, 23.976], [2.653, 9.198, 20.802], [2.747, 4.287, 22.875], [6.194, 10.476, 19.069], [9.746, 9.538, 22.875], [6.255, 1.467, 20.48], [6.25, 5.727, 24.399], [7.985, 2.662, 20.211], [1.253, 7.385, 20.457], [7.996, 8.126, 22.391], [0.999, 6.874, 23.976], [0.994, 8.126, 22.391], [9.747, 8.168, 24.348], [5.672, 0.589, 17.099], [8.463, 8.176, 16.873], [6.249, 10.977, 24.398], [9.638, 10.533, 19.035], [4.762, 3.586, 18.402], [9.722, 6.712, 20.35], [9.727, 4.059, 20.685], [2.744, 8.167, 24.35], [8.048, 6.61, 18.348], [2.746, 9.538, 22.877], [7.999, 6.873, 23.975], [4.492, 8.126, 22.392], [9.378, 8.165, 13.483], [0.997, 1.624, 23.973], [0.997, 10.651, 22.585], [0.739, 2.717, 20.218], [4.561, 9.088, 18.884], [6.217, 4.05, 20.658], [2.952, 6.609, 20.898], [0.993, 2.875, 22.389], [10.488, 6.705, 17.404], [1.781, 8.194, 18.597], [9.705, 5.355, 18.79], [6.405, 5.355, 18.631], [9.747, 10.976, 24.399], [4.491, 2.875, 22.389], [4.607, 7.678, 20.336], [0.999, 5.402, 22.586], [2.748, 10.976, 24.399], [2.75, 3.555, 20.408], [6.244, 2.918, 24.344], [10.604, 3.418, 18.278], [2.717, 10.077, 18.984], [2.75, 5.725, 24.4], [4.498, 1.624, 23.974], [9.744, 2.918, 24.344], [4.498, 5.402, 22.585], [6.245, 8.168, 24.347], [9.748, 4.289, 22.873], [7.986, 4.08, 18.751], [7.998, 1.625, 23.972], [4.496, 10.651, 22.585], [4.074, 1.163, 19.14], [3.405, 1.415, 15.097], [6.247, 9.539, 22.874], [4.695, 2.739, 20.309], [7.993, 2.878, 22.388], [1.216, 5.505, 19.416], [4.112, 1.922, 17.058], [9.748, 5.727, 24.399], [9.688, 9.279, 20.66], [7.998, 5.404, 22.583], [1.162, 0.875, 19.343], [1.588, 9.837, 13.646], [6.447, 6.724, 20.308], [4.247, 6.669, 14.838], [9.569, 1.969, 12.625], [1.856, 8.24, 15.927], [7.908, 3.279, 15.62], [9.648, 1.566, 20.598], [7.95, 3.889, 11.714], [4.009, 2.698, 12.304], [2.421, 3.159, 17.408], [8.066, 7.906, 20.327], [8.126, 9.884, 15.633], [4.827, 2.104, 13.914], [9.004, 1.424, 14.851], [6.128, 9.826, 15.495], [8.675, 6.757, 15.518], [2.575, 9.988, 15.275], [2.956, 4.881, 18.595], [0.785, 3.933, 13.036], [7.796, 9.193, 18.776], [7.987, 1.194, 18.724], [2.592, 6.119, 17.058], [9.961, 4.173, 11.608]]}, "run_times": ["melt and quench of 2 cells with the learned potential PET-MAD, 64 runs (167 atoms): 2,199 to 6,487 s each on 4 vCPUs (AMD EPYC, Intel Xeon).", "r²SCAN relaxation, 127 runs (167 atoms): 126 to 1,233 s each on 16 vCPUs (AMD EPYC, Intel Xeon).", "HSE06 single point, 4 runs (167 atoms): 661 to 1,401 s each on 16 vCPUs (AMD EPYC, Intel Xeon)."]}